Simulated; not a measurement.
{"formula": "SrZn2Ge2", "space_group": "C2/m", "property": "orbital make-up of the electronic states", "method": {"name": "r²SCAN, with Löwdin's projections of the states", "program": "our DFT code", "known_error": "In our tests on 61 crystals, our DFT code and VASP agreed within 0.05 eV on a centre and 1 point on a share nine times in ten, but another choice of orbitals often changes a share by 10 to 60% of itself, and typically moves a centre by 0.1 eV, or by 0.3 for an early metal's d and 0.7 for a metal's p."}, "notes": ["Our DFT code projects the states on free atoms' orbitals, made orthogonal by Löwdin's method, and our own script averages over energy, so counts and shares are approximate.", "A shell's centre is the mean energy of the middle 80% of its filled states, over all its element's atoms, and its marks are the means around their 10% and 90% points. Its count includes its share of the bonds, so a formally empty shell has one too.", "In our tests against measurement (in arXiv:1505.05245 and arXiv:2007.11150), r²SCAN put the d states of Zn and Cd 1.6 to 3.2 eV too high.", "Energies are from the Fermi level, and states are counted down to −17 eV. A shell may have gaps between its marks, so its centre is a mean and needn't be a level. Weight in a distant band can pull a mark far out, and the centre too.", "Densities of states are of both spins, and are converged to about 5%, except beside narrow peaks and in dips. Those at the Fermi level are averaged over about 0.1 eV, so beside a steep edge they take in its tail.", "The rest of the states lies in shells that aren't named, such as most elements' outer s, or in no orbital, as between the atoms. Most metals' empty p shells aren't projected on, so their neighbours' counts and shares take in part of that weight.", "The empty d shell of Sr is projected on for the shares, and not for the counts.", "The d shell of Sr is wide enough to take in part of the neighbours' states, so its weight at the Fermi level can be too high."], "values": {"filled_shells": {"Zn 3d": {"electrons_per_atom": 10.0, "centre_eV": -8.02, "lower_mark_eV": -8.4, "upper_mark_eV": -7.7}, "Ge 4s": {"electrons_per_atom": 1.6, "centre_eV": -9.1, "lower_mark_eV": -11.0, "upper_mark_eV": -3.9}, "Ge 4p": {"electrons_per_atom": 3.8, "centre_eV": -3.25, "lower_mark_eV": -7.0, "upper_mark_eV": -1.1}}, "states_at_the_fermi_level_per_eV_per_atom": 0.093, "mean_states_per_eV_per_atom_in_ranges_from_the_fermi_level": {"−1.5 to 0 eV": 0.23, "−0.3 to 0 eV": 0.11, "0 to 0.3 eV": 0.11, "0 to 1.5 eV": 0.32}, "shares_at_the_fermi_level_percent": {"Ge 4p": 39, "Sr 4d": 21, "Ge 4s": 13, "Zn 3d": 2, "the rest": 25}, "states_at_the_fermi_level_per_eV_per_atom_of_its_element": {"Sr 4d": 0.096, "Zn 3d": 0.004, "Ge 4s": 0.03, "Ge 4p": 0.091}}, "structure": {"cell": {"a": 6.243, "b": 6.169, "c": 6.059, "beta": 119.88}, "sites": [["Sr", "2a", 0, 0, 0], ["Zn", "4h", 0, 0.2232, 0.5], ["Ge", "4i", 0.408, 0, 0.7568]], "relaxed_in": "r²SCAN", "starting_structure": "a calculated one from the Alexandria database"}, "ground_state": {"method": "r²SCAN", "program": "our DFT code", "energy_above_hull_meV_per_atom": 0, "magnetic_order": "none"}, "notes_on_the_results": {"notes": ["Within 1.5 eV of the Fermi level the density of states, per eV and atom and averaged over about 0.1 eV, is highest (0.45) at +0.70 eV. Within 1.5 eV of the Fermi level it is lowest (0.081) at −0.05 eV."]}, "run_times": {"this_property": ["Our DFT code, r²SCAN single point with density of states, 2 runs (5 atoms, 567 k-points, 3,328-point k-mesh for the density of states): 14 to 17 s each on 16 vCPUs (AMD EPYC).", "Of these, the runs added for the analysis of the shells (methods run: r²SCAN) used 4.5 vCPU-minutes.", "Of these, the runs added for the analysis of the Fermi level (methods run: r²SCAN) used 3.7 vCPU-minutes.", "A calculation may also rest on runs that weren't added for it."]}}